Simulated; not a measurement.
{"formula": "Rb2IrCl2F4", "space_group": "C2/m", "property": "relaxed structure and formation energy", "method": {"name": "r²SCAN", "program": "Our DFT code, and our DFT code for spin–orbit coupling, in r²SCAN's locally collinear form", "known_error": "On oxides and halides in our tests, it missed measured formation enthalpies by 0.07 eV per atom and volumes by 1% on average. Its competing phases and elements may have used any of our builds. Put on one zero, their energies agreed within 0.13 meV per atom in nine of ten, but about one magnetic run in fifty ended in another state."}, "notes": ["The values with spin–orbit coupling rest on a further run, with no atom moved and the spins started along c. All the others leave it out. In our tests on six compounds, our DFT code and VASP differed by 0.01 eV per atom on average in the coupling's effect on the formation energy.", "The hull is built from a list of measured and predicted phases of these elements, in the same method. Most of those were relaxed by a learned potential and then loosely by DFT, which in a few left the potential's cell as it was.", "In our tests the cohesive energies of 22 transition metals missed by 0.4 eV per atom on average, and a compound carries its elements' errors in proportion.", "The formation energy is relative to bcc Rb, fcc Ir, Cl₂ molecules and F₂ molecules.", "Our list of phases has no other structure of this formula, so none was compared.", "Its gap is called direct or indirect in the zone of the magnetic cell, which is twice as large as the crystal's primitive cell and folds its bands.", "The magnetic orders were compared without spin–orbit coupling, which is strong on Ir, and can change which is lowest.", "r²SCAN can choose the wrong magnetic order, or give one to a crystal that really has none."], "caution": "Some of these results are doubtful; see the notes after them.", "structure": {"cell": {"a": 11.791, "b": 6.257, "c": 5.117, "beta": 92.41}, "sites": [["Rb", "4i", 0.3604, 0, 0.3235], ["Ir", "2a", 0, 0, 0], ["Cl", "4i", 0.1779, 0, 0.8128], ["F", "8j", 0.0545, 0.2255, 0.2322]], "relaxed_in": "r²SCAN", "before_relaxation": {"source": "a calculated one from the Alexandria database", "space_group": "C2/m", "cell": {"a": 11.957, "b": 6.329, "c": 5.303, "beta": 92.25}, "sites": [["Rb", "4i", 0.3576, 0, 0.324], ["Ir", "2a", 0, 0, 0], ["Cl", "4i", 0.1775, 0, 0.8218], ["F", "8j", 0.0526, 0.2251, 0.2303]]}}, "values": {"formation_energy_eV_per_atom": -2.076, "energy_above_hull_meV_per_atom": 32, "cohesive_energy_eV_per_atom": 3.71, "band_gap_eV": 0.77, "gap_is_direct": true, "least_direct_gap_eV": 0.77, "density_g_per_cm3": 4.49, "volume_Å3_per_atom": 20.96, "magnetic_order": "antiferromagnetic", "kind_of_order_is_decided_in_this_method": false, "net_moment_μB_per_formula_unit": 0.0, "formation_energy_with_spin_orbit_eV_per_atom": -2.096, "band_gap_with_spin_orbit_eV": 0.78, "dimensions_of_bonding": 3, "is_polar": false, "nearest_neighbours_Å": {"Ir–F": 1.94, "Ir–Cl": 2.34, "Rb–F": 2.91}, "neighbours": {"Rb": "6 F (2 at 2.91, 2 at 2.99 and 2 at 3.50 Å) and 4 Cl (2 at 3.23, 1 at 3.31 and 1 at 3.37 Å) [2 more F at 3.88 Å]", "Ir": "4 F at 1.94 Å and 2 Cl at 2.34 Å [IrF₄Cl₂ octahedron, angles 86 to 94°]", "Cl": "1 Ir at 2.34 Å and 4 Rb (2 at 3.23, 1 at 3.31 and 1 at 3.37 Å)", "F": "1 Ir at 1.94 Å and 3 Rb (1 at 2.91, 1 at 2.99 and 1 at 3.50 Å)"}, "shortest_distances_of_other_pairs_Å": {"Rb–Rb": 3.69, "Rb–Ir": 3.93}, "lowest_mixture_of_other_formulas": [{"formula": "Rb2IrF6", "space_group": "P-3m1", "share_of_atoms": 0.667, "formation_energy_eV_per_atom": -2.434, "structure_is_from": "the Materials Project"}, {"formula": "Rb2IrCl6", "space_group": "Fm-3m", "share_of_atoms": 0.333, "formation_energy_eV_per_atom": -1.455, "structure_is_by_analogy": true}], "energy_above_that_mixture_meV_per_atom": 32}, "notes_on_the_results": {"notes": ["DFT reaches this structure both by itself and after a learned potential has taken the relaxation's first steps. No distortion of lower symmetry was looked for, except any that an order of spins or orbitals brings, so the crystal may be unstable against one.", "The lowest orders that were compared lie within 1 meV per magnetic atom of each other, so in this method the crystal would order only below about 10 K, if at all, unless other pairs of spins couple more strongly.", "The magnetic order is undecided, since the lowest states are too close to rank with confidence.", "The gap depends on the order: in r²SCAN and on the same k-points, another state, with a net moment of 1.0 μB per formula unit, has a gap that is 0.10 eV narrower.", "Without a U, the gap in r²SCAN of a compound with moments on an open d shell can be several times too narrow.", "Spin–orbit coupling takes its largest spin moment from 0.52 to 0.34 μB.", "The two runs' gaps are 0.81 eV with the coupling and 0.80 eV without it, and the gap that is given adds that change to the ground state's own. The spins' common axis was held where it started, and another may be lower in energy.", "With spin–orbit coupling, Ir's spin density can point many ways within each atom, and r²SCAN has no unique form for that. The run with it takes the locally collinear form, which follows the spin's direction at each point. The gap and Ir's spin can depend strongly on that choice, and on the code. The projected form, which is our DFT code's default and takes only the spin along one axis, tends to give narrower gaps, and the multicollinear form wider ones. None is known to be the most accurate. We haven't tested this form's energies or densities of states against another code."]}, "run_times": {"relaxation_and_ground_state": ["The learned potential PET-MAD, first guess at the structure, which DFT may not use (9 atoms): 15 s on 4 vCPUs (AMD EPYC).", "Our DFT code, r²SCAN single point, 10 runs: from 3 s (9 atoms, 72 k-points, light settings) to 19 s (18 atoms, 36 k-points, spin-polarised, light settings) on 4 vCPUs, summing to 1.9 min.", "Our DFT code, r²SCAN single point, 7 runs (spin-polarised): from 8 s (9 atoms, 240 k-points) to 27 s (18 atoms, 128 k-points) on 16 vCPUs (Intel Xeon), summing to 97 s.", "Our DFT code, r²SCAN relaxation, 2 runs (9 atoms, spin-polarised): 7 s (48 k-points, 5 steps) and 14 s (120 k-points, 6 steps) on 16 vCPUs (Intel Xeon).", "Our DFT code, r²SCAN single point with band energies, 3 runs (18 atoms, 128 k-points, spin-polarised): from 29 s (bands at 39 k-points) to 67 s (bands at 205 k-points) on 16 vCPUs (Intel Xeon), summing to 2.1 min.", "Our DFT code, r²SCAN single point with band energies (18 atoms, 32 k-points, bands at 13 k-points, spin-polarised): 16 s on 16 vCPUs (Intel Xeon).", "Our DFT code, r²SCAN+SOC single point with band energies (18 atoms, 32 k-points, bands at 13 k-points, with a search for the band edges over many further k-points): 73 s on 16 vCPUs (Intel Xeon).", "Together these used 98 vCPU-minutes."]}}